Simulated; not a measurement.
{"formula": "Li4Ca(BO3)2", "space_group": "Pnnm", "property": "effective masses", "method": {"name": "r²SCAN without spin–orbit coupling or phonons, as the bare bands' conductivity masses, averaged over each edge's carriers at 300 K", "program": "The DFT code and BoltzTraP2 26.3.1", "known_error": "We have no test on bands as narrow as its holes', whose masses depend strongly on the functional, and whose real carriers often hop as small polarons, while in our tests the electrons' masses of 12 semiconductors were 8% off HSE06's."}, "notes": ["A carrier's mass is the harmonic mean over directions.", "The distance to the next band is the least at one k-point, among the states within 0.1 eV of the edge.", "Coordinates of k are in the reciprocal axes of the conventional cell.", "The remaining notes are on the crystal's structure and ground state.", "The gap in r²SCAN is typically 20 to 30% too narrow, by our tests."], "values": {"electron_mass_mₑ": 0.64, "electron_masses_by_direction_mₑ": {"along c": 0.45, "along a": 0.79, "along b": 0.82}, "electron_density_of_states_mass_mₑ": 0.65, "effective_density_of_conduction_states_at_300_K_per_cm3": 1.3e+19, "conduction_bottom_at": "Γ", "distance_to_the_next_conduction_band_eV": 0.74, "hole_mass_mₑ": 14, "hole_masses_by_direction_mₑ": {"along b": 7.2, "along a": 18, "along c": 41}, "hole_density_of_states_mass_mₑ": 20, "effective_density_of_valence_states_at_300_K_per_cm3": 2.3e+21, "valence_top_at": "near k = (0, 0.17, 0)", "distance_to_the_next_valence_band_eV": 0.0}, "structure": {"cell": {"a": 8.055, "b": 9.211, "c": 3.464}, "sites": [["Li", "4g", 0.169, 0.4523, 0], ["Li", "4g", 0.4854, 0.8019, 0], ["Ca", "2a", 0, 0, 0], ["B", "4g", 0.2274, 0.7098, 0], ["O", "4g", 0.0711, 0.6499, 0], ["O", "4g", 0.2526, 0.8584, 0], ["O", "4g", 0.3647, 0.6188, 0]], "relaxed_in": "r²SCAN", "starting_structure": "a calculated one from the Materials Project"}, "ground_state": {"method": "r²SCAN", "program": "dft", "energy_above_hull_meV_per_atom": 0, "magnetic_order": "none"}, "run_times": {"this_property": ["r²SCAN single point with band energies, 5 runs (26 atoms, 40 k-points): from 6 s (bands at 50 k-points) to 16 s (bands at 265 k-points) on 16 vCPUs (AMD EPYC), summing to 64 s.", "r²SCAN single point with band energies, 2 runs (26 atoms, 40 k-points): 7 s (bands at 1 k-point) and 18 s (bands at 25 k-points) on 4 vCPUs (AMD EPYC).", "BoltzTraP2, band interpolation and Boltzmann transport (26 atoms, 6 bands, 566 irreducible k-points): 13 s on 4 vCPUs (AMD EPYC).", "Together these used 20 vCPU-minutes."]}}